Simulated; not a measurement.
{"formula": "ZnMoTeO6", "space_group": "P2_12_12", "property": "surface energy and band edges", "of": {"face": "(0 1 3)", "termination": "half a plane of O, with half a plane of Te at 0.66 Å, O (out of ZnO2) at 1.10 Å, half a plane of O at 1.29 Å, Mo at 1.45 Å, O at 1.80 Å, O at 2.18 Å, half a plane of O at 2.56 Å, ZnO (out of ZnO2) at 2.72 Å, half a plane of Te at 3.22 Å, ZnO2 at 3.67 Å, half a plane of O at 3.85 Å and Mo at 4.02 Å beneath it as cut"}, "method": {"name": "r²SCAN+rVV10 on a slab, with HSE06 for the band edges that are marked so", "program": "dft", "known_error": "In our tests on ten faces, ionisation energies were on average 0.4 eV off in HSE06 and 0.8 in r²SCAN, and up to 1.1 and 1.7 too low (MgO), and seven faces' affinities 0.3 and 0.4 eV off on average, and up to 0.9 and 1.2; the surface energy is untested."}, "notes": ["The band edges are the crystal's own, and leave out the face's states in the gap.", "Layers, chains or molecules can stay where the learned potential left them, with forces under the limit, so the outer atoms' moves are unsure.", "The cut isn't flat, but goes round some atoms.", "The cut breaks 2.2 Te–O (2.10 Å) and 2.2 Zn–O (2.17 Å) bonds per nm², for the two new faces together.", "The slab is bare and stoichiometric. A learned potential (PET-OMat) chose its cut and starting positions, from which r²SCAN+rVV10 relaxed it, with its middle held. A reconstruction may have been missed.", "The values leave out spin–orbit coupling.", "The remaining notes are on the crystal's structure and ground state.", "In a wide-gap oxide of Ti, V, Nb, Ta, Mo or W, the gap in r²SCAN+rVV10 is typically 0 to 15% below the measured edge of absorption, by our tests."], "values": {"surface_energy_J_per_m2": 0.56, "ionisation_energy_eV": 7.07, "electron_affinity_eV": 3.81, "ionisation_energy_hse06_eV": 7.6, "electron_affinity_hse06_eV": 3.47, "gap_at_face_eV": 3.0, "empty_surface_states_below_conduction_bottom_eV": 0.26, "tensile_surface_stress_averaged_over_directions_N_per_m": 0.3, "outer_atoms_move_out_from_slab_middle_A": {"O": -0.13}}, "structure": {"cell": {"a": 5.019, "b": 5.241, "c": 8.812}, "sites": [["Zn", "2a", 0, 0, 0.0237], ["Mo", "2b", 0, 0.5, 0.6892], ["Te", "2b", 0, 0.5, 0.2478], ["O", "4c", 0.1523, 0.2845, 0.5721], ["O", "4c", 0.2238, 0.6745, 0.1072], ["O", "4c", 0.2367, 0.1772, 0.2068]], "relaxed_in": "r²SCAN+rVV10", "starting_structure": "a measured one from the Crystallography Open Database", "slab": {"atoms": 108, "thickness_A": 15.4, "surface_cell": {"a": 5.02, "b": 18.02, "gamma": 90.0}}}, "ground_state": {"method": "r²SCAN+rVV10", "program": "dft", "energy_above_hull_meV_per_atom": 13, "magnetic_order": "none"}, "run_times": {"this_property": ["The learned potential PET-OMat, first guess at the structure, which DFT may not use (18 atoms): 12 s on 4 vCPUs (AMD EPYC).", "The learned potential PET-OMat, screening and relaxations of candidate slabs, 2 runs (at most 128 atoms): 2.6 min (1 face) and 10 min (12 faces) on 16 vCPUs.", "r²SCAN+rVV10 relaxation in a fixed cell (36 atoms, 16 k-points, cell with vacuum, 5 steps): 36 s on 16 vCPUs (AMD EPYC).", "r²SCAN+rVV10 single point, 2 runs: 7 s (18 atoms, 48 k-points) and 69 s (36 atoms, 16 k-points, cell with vacuum) on 4 vCPUs.", "r²SCAN+rVV10 relaxation in a fixed cell, 3 runs (cell with vacuum): from 40 s (54 atoms, 16 k-points, 2 steps) to 1.9 min (108 atoms, 4 k-points, 6 steps) on 16 vCPUs (Intel Xeon), summing to 4.3 min.", "r²SCAN+rVV10 single point, 4 runs (cell with vacuum): from 22 s (54 atoms, 16 k-points) to 96 s (108 atoms, 8 k-points) on 16 vCPUs, summing to 2.8 min.", "r²SCAN+rVV10 single point, 2 runs: 32 s (36 atoms, 9 k-points, cell with vacuum) and 36 s (18 atoms, 80 k-points) on 4 vCPUs (Intel Xeon).", "r²SCAN+rVV10 single point with band energies, 2 runs (cell with vacuum): 54 s (54 atoms, 16 k-points, bands at 28 k-points) and 3.9 min (108 atoms, 8 k-points, bands at 13 k-points) on 16 vCPUs (Intel Xeon).", "r²SCAN+rVV10 single point with band energies, 2 runs (18 atoms, bands at 1 k-point): 20 s (24 k-points) and 23 s (32 k-points) on 4 vCPUs (Intel Xeon).", "HSE06 single point with band energies (18 atoms, 24 k-points, bands at 7 k-points): 32 s on 16 vCPUs (Intel Xeon).", "HSE06 single point, 2 runs (cell with vacuum): 48 s (36 atoms, 9 k-points) and 2.4 min (72 atoms, 3 k-points) on 16 vCPUs (Intel Xeon).", "Together these used 8.0 vCPU-hours.", "These runs were for 2 cuts of its faces together."]}}